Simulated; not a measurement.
{"formula": "BaY2CuO5", "space_group": "Pnma", "property": "surface energy and band edges", "of": {"face": "(1 0 0)", "termination": "YO2, with BaO at 0.34 Å beneath it as cut"}, "method": {"name": "r²SCAN on a slab, with HSE06 for the band edges that are marked so", "program": "dft", "known_error": "Magnets with a gap are untested, and on ten faces of other crystals ionisation energies were on average 0.8 eV too low in r²SCAN and 0.4 eV off in HSE06, and up to 1.7 and 1.1 too low."}, "notes": ["The slab was started in the crystal's magnetic order, and no other was tried at the face.", "The band edges are the crystal's own, and leave out the face's states in the gap.", "The moments are sizes, for each element's outermost atoms, however deep those lie. Each is within a sphere whose radius is about 0.4 of its atom's shortest bond, so a change in that bond at the face changes the value by that alone.", "The cut breaks 14.8 Ba–O (2.60 to 3.07 Å) and 9.9 Y–O (2.30 Å) bonds per nm², for the two new faces together.", "The slab's atoms weren't shaken in DFT, so any distortion that orders the orbitals at the face may have been missed. In our tests with a U on six faces whose ions have a choice of orbitals, shaking lowered two surface energies, by 12 and 23%.", "The slab is bare and stoichiometric. A learned potential (PET-OMat) chose its cut and starting positions, from which r²SCAN relaxed it, with its middle held. A reconstruction may have been missed.", "The remaining notes are on the crystal's structure and ground state.", "r²SCAN can choose the wrong magnetic order, or give one to a crystal that really has none."], "caution": "The crystal's structure or ground state is in some doubt; see the notes after the results.", "structure": {"cell": {"a": 12.16, "b": 5.661, "c": 7.154}, "sites": [["Ba", "4c", 0.095, 0.25, 0.0687], ["Y", "4c", 0.2123, 0.25, 0.6146], ["Y", "4c", 0.4258, 0.25, 0.8962], ["Cu", "4c", 0.3394, 0.25, 0.2834], ["O", "4c", 0.3999, 0.25, 0.5816], ["O", "8d", 0.0677, 0.5073, 0.6646], ["O", "8d", 0.228, 0.005, 0.3549]], "relaxed_in": "r²SCAN", "starting_structure": "a measured one from the Crystallography Open Database", "slab": {"atoms": 144, "thickness_A": 24.3, "surface_cell": {"a": 9.12, "b": 9.12, "gamma": 103.3}}}, "values": {"surface_energy_J_per_m2": 1.26, "ionisation_energy_eV": 4.01, "electron_affinity_eV": 2.39, "ionisation_energy_hse06_eV": 5.06, "electron_affinity_hse06_eV": 1.29, "gap_at_face_eV": 1.15, "filled_surface_states_above_valence_top_eV": 0.46, "tensile_surface_stress_averaged_over_directions_N_per_m": 0.0, "outer_atoms_move_out_from_slab_middle_A": {"Y": -0.24, "O": -0.11}, "moment_within_spheres_of_topmost_atoms_μB": {"Cu": 0.59}, "their_moment_within_spheres_in_the_crystal_μB": {"Cu": 0.63}}, "ground_state": {"method": "r²SCAN", "program": "dft", "energy_above_hull_meV_per_atom": 0, "magnetic_order": "antiferromagnetic"}, "notes_on_the_results": {"notes": ["The remaining notes are on the crystal's structure and ground state.", "Without a U, the gap in r²SCAN of a compound with moments on an open d shell can be several times too narrow."]}, "run_times": {"this_property": ["The learned potential PET-OMat, first guess at the structure, which DFT may not use (72 atoms): 12 s on 4 vCPUs (AMD EPYC).", "The learned potential PET-OMat, screening and relaxations of candidate slabs, 5 runs: from 11 s (at most 96 atoms) to 8.4 min (at most 200 atoms, 6 faces) on 16 vCPUs, summing to 14 min.", "r²SCAN relaxation in a fixed cell, 8 runs (spin-polarised, cell with vacuum): from 52 s (72 atoms, 4 k-points, 5 steps) to 15 min (216 atoms, 4 k-points, 7 steps) on 16 vCPUs, summing to 59 min.", "r²SCAN single point, 16 runs (spin-polarised): from 24 s (72 atoms, 18 k-points) to 14 min (216 atoms, 12 k-points, cell with vacuum) on 16 vCPUs, summing to 66 min.", "r²SCAN single point with band energies, 5 runs (spin-polarised): from 31 s (72 atoms, 8 k-points, bands at 1 k-point) to 32 min (216 atoms, 9 k-points, bands at 12 k-points, cell with vacuum) on 16 vCPUs, summing to 70 min.", "HSE06 single point with band energies (72 atoms, 4 k-points, bands at 2 k-points, spin-polarised): 1.9 min on 32 vCPUs (AMD EPYC).", "HSE06 single point, 3 runs (spin-polarised, cell with vacuum): from 6.0 min (72 atoms, 4 k-points) to 16 min (144 atoms, 4 k-points) on 16 vCPUs, summing to 33 min.", "HSE06 single point (144 atoms, 4 k-points, spin-polarised, cell with vacuum): 16 min on 32 vCPUs (Intel Xeon).", "Together these used 74 vCPU-hours.", "These runs were for 4 cuts of its faces together."]}}